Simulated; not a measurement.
{"formula": "SrYSi4N7", "space_group": "P6_3mc", "property": "vacancy", "of": {"defect": "Sr vacancy", "charge": 0}, "method": {"name": "r²SCAN supercell, relaxed in a fixed cell", "program": "dft", "known_error": "In 25 pure metals the vacancy's energy was 0.3 eV from the measured one on average and up to 1.1 eV off, and five vacancies other than O's in compounds with a gap were 0.2 to 1.1 eV too low; no alloy or metallic compound was checked, and of magnetic compounds only two oxides, whose O vacancies were 0.3 and 0.9 eV too high."}, "notes": ["It is in a supercell of 78 atoms that repeats every 10.4 Å.", "In the compound the chemical potential of Sr is at most its element's, and wherever it is lower, the vacancy costs less by as much.", "Only the neutral defect was calculated, though in a crystal with a gap a charged one may cost less.", "The remaining notes are on the crystal's structure and ground state.", "The gap in r²SCAN is typically 20 to 30% too narrow, by our tests."], "caution": "Some of these results are doubtful; see the notes after them.", "structure": {"cell": {"a": 6.017, "c": 9.812}, "sites": [["Sr", "2b", "1/3", "2/3", 0], ["Y", "2b", "1/3", "2/3", 0.3696], ["Si", "2a", 0, 0, 0.4463], ["Si", "6c", 0.1738, 0.8262, 0.6791], ["N", "2a", 0, 0, 0.2556], ["N", "6c", 0.1527, 0.8473, 0.5065], ["N", "6c", 0.4882, 0.5118, 0.7309]], "relaxed_in": "r²SCAN", "starting_structure": "a calculated one from the Materials Project"}, "values": {"formation_energy_with_its_atom_put_in_its_element_eV": 6.97, "the_same_with_no_atom_moved_eV": 7.78, "element_as": "fcc Sr (space group Fm-3m, ferromagnetic in r²SCAN, unlike the real metal; the moments lower that metal by about 8 meV per Sr atom)", "change_of_net_moment_muB": 0.0}, "ground_state": {"method": "r²SCAN", "program": "dft", "energy_above_hull_meV_per_atom": 0, "magnetic_order": "none"}, "notes_on_the_results": {"notes": ["Relaxing moves the nearest atoms: 12 N by 0.10 Å outwards on average; 9 Si by 0.01 Å outwards.", "The crystal's gap in r²SCAN is 3.43 eV, and the vacancy leaves 2.0 holes in the valence band or near it. Electrons or holes crowd the band of so small a cell, and an estimate of that, 0.04 eV, has been taken off the energy.", "Many real oxides, nitrides and halides trap a hole on one or two anions beside a cation's vacancy, and a functional without exact exchange tends to spread it. So such a vacancy's empty levels may lie much deeper in the gap, and nothing here shows that it is a shallow acceptor.", "A learned potential (PET-OMat) gave DFT its first guess, and found no other low minimum by pushing the atoms around this vacancy. Four further starting structures for DFT had a new bond between two of the vacancy's anions. Those gave no clearly lower form. Also relaxed: the same site from a starting structure with bonded anions, 1.40 eV higher (its largest move is N's 0.61 Å and its shortest new contact is N–N at 1.73 Å); the same site from a starting structure with bonded anions, 2.01 eV higher (its largest move is N's 0.62 Å and its shortest new contact is N–N at 1.76 Å)."]}, "run_times": {"this_property": ["The learned potential PET-OMat, relaxations of a supercell with a vacancy (77 atoms, 1 defect position): 2.4 min on 16 vCPUs (Intel Xeon).", "r²SCAN relaxation in a fixed cell, 6 runs (9 k-points): from 14 s (77 atoms, 4 steps) to 40 s (77 atoms, 9 steps) on 16 vCPUs (AMD EPYC), summing to 2.9 min.", "r²SCAN single point, 12 runs (77 atoms): from 12 s (9 k-points) to 45 s (9 k-points, spin-polarised) on 16 vCPUs (AMD EPYC), summing to 5.5 min.", "r²SCAN single point, 2 runs (26 atoms): 10 s (3×3×3 k-mesh) and 11 s (75 k-points) on 4 vCPUs (AMD EPYC).", "Together these used 2.9 vCPU-hours.", "Its runs, timed or not, include those on the perfect crystal, but not any shared ones behind its element's energy."]}}